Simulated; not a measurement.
{"formula": "Mg3ZrCu8", "space_group": "P3m1", "property": "plasma frequency and Fermi velocity", "method": {"name": "r²SCAN", "program": "The DFT code and BoltzTraP2 26.3.1", "known_error": "In our tests on 28 metals, its plasma frequencies missed the measured ones by 13% in the median and were mostly too high, most of all in the magnets Fe and FeSn, at 1.7 and 2.6 times the measured."}, "notes": ["BoltzTraP2 interpolated the bands from 348 irreducible k-points. The sums over the Fermi surface are at 300 K, without spin–orbit coupling. The plasma frequency is Drude's, unscreened. All electrons are taken to have one mean free path λ, which isn't calculated. Correlations that make electrons heavier are left out."], "structure": {"cell": {"a": 4.944, "c": 8.031}, "sites": [["Mg", "1a", 0, 0, 0], ["Mg", "1a", 0, 0, 0.3709], ["Mg", "1b", "1/3", "2/3", 0.4815], ["Zr", "1b", "1/3", "2/3", 0.8635], ["Cu", "1c", "2/3", "1/3", 0.4318], ["Cu", "1c", "2/3", "1/3", 0.9299], ["Cu", "3d", 0.4984, 0.5016, 0.1785], ["Cu", "3d", 0.836, 0.164, 0.6798]], "relaxed_in": "r²SCAN", "starting_structure": "a calculated one from the Alexandria database"}, "values": {"plasma_frequency_eV": 3.7, "rms_fermi_velocity_1e5_m_per_s": 3.59, "resistivity_times_mean_free_path_1e-16_ohm_m2": 14.1, "lowest_plasma_frequency_eV": 3.18, "highest_plasma_frequency_eV": 3.94, "resistivity_times_mean_free_path_along_best_axis_1e-16_ohm_m2": 13.0, "resistivity_times_mean_free_path_along_worst_axis_1e-16_ohm_m2": 17.0}, "ground_state": {"method": "r²SCAN", "program": "dft", "energy_above_hull_meV_per_atom": 3, "magnetic_order": "none"}, "notes_on_the_results": {"notes": ["The plasma frequency is 3.94 eV in the ab plane and 3.18 along c, with a root mean square of 3.70. On their own k-mesh, these sums have 0.58 states per eV and atom at the Fermi level.", "The resistivity times λ is 13.0 × 10⁻¹⁶ Ω m² in the ab plane and 17.0 along c, with a harmonic mean of 14.1."]}, "run_times": {"this_property": ["r²SCAN single point with band energies (12 atoms, 320 k-points, bands at 54 k-points): 37 s on 4 vCPUs (AMD EPYC).", "r²SCAN single point with band energies, 4 runs (12 atoms, 320 k-points): from 19 s (bands at 147 k-points) to 34 s (bands at 320 k-points) on 16 vCPUs (AMD EPYC), summing to 1.9 min.", "BoltzTraP2, band interpolation and Boltzmann transport, 3 runs (12 atoms): from 4 s (5 bands, 54 irreducible k-points) to 6 s (6 bands, 147 irreducible k-points) on 4 vCPUs (AMD EPYC), summing to 14 s.", "Together these used 35 vCPU-minutes."]}}